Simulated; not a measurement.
{"material": "amorphous ZrSiO₄", "defect": "holes trapped by the film itself, singly and as a closed-shell pair", "method": "These results are calculated by density functional theory, in the hybrid HSE06 unless a key names another functional. The film is modelled by 6 periodic cells, with no surface, which were chosen from 8 for a low energy, a wide gap and few dangling bonds. First the learned potential PET-MAD-S 1.6 quenched them from the melt at about 70 K/ps, with springs to keep hot anions from pairing. r²SCAN then aged each by keeping whichever of over 100 local disturbances lowered it, and r²SCAN+rVV10 relaxed it to zero stress. Plain r²SCAN then relaxed its atoms once more. Each site is one cell, with the deepest trap that was found in it at each charge. A pair can lie elsewhere than a single carrier, or switch several bonds, so U needn't be one trap's. Our plane-wave PAW DFT code relaxed each charge at fixed volume and spin, first in r²SCAN (500 eV) from distorted starts and from the neighbouring charges' structures, and then in HSE06 (450 eV) from the best of those, at Γ. Spin–orbit coupling and zero-point motion are left out. Charged cells have Kumagai and Oba's correction, and vertical levels that of Gake et al., both in our own code, with the film's dielectric constants from perturbation theory in r²SCAN, at Γ in one to three of its cells.", "known_error": "In our tests, mostly on vacancies, H and main-group guests in oxides and nitrides, a site's thermodynamic level in HSE06 moved by 0.05 eV in VASP at the same structures (root mean square), by 0.2 in a cell four times as large, and by 0.2 with 60% more starts, which moved a mean of six sites by 0.1. Most hardly moved, and a few by 1 eV or more. Those starts moved HSE06's vertical levels by 0.4 eV, and formation energies in both HSE06 and r²SCAN by 0.2, apart from two sites in Si₃N₄. Where we compared them, HSE06's gaps of such cells lay from about 1.5 eV under measured ones (SiO₂ and AlN) to about 1 over (Nb₂O₅), so whether a level near an edge is in a real film's gap isn't settled.", "check_against_measurements": "In HSE06, eleven vertical levels in amorphous oxides were 0.9 eV from measured absorption, photoemission and detrapping energies (root mean square), which misses our bar of 0.6, though an absorption also has the attraction that these leave out. The error in a change was 1.2 eV, against 2.1 for predicting none. HSE06's thermodynamic levels in two silicate glasses failed against redox potentials in melts: under 80% of pairs were in order, and changes were worse than predicting none. A melt compensates each charge and these cells don't, and the errors follow the defect's charge, by about 1 eV for each unit.", "definitions": "A level is the Fermi level at which two relaxed charges are equal in energy, whatever barrier lies between them. A vertical level keeps the atoms of its first charge, and has no attraction between electron and hole. Each method's edges are its own highest filled and lowest empty levels of the same cell with nothing added. They can be tail states, and they and the film's own traps can lie on the miscoordinated atoms that a fast quench leaves. U is the level at which a charge gains an electron less that at which it loses one. A carrier counts as spread if under about half of it lies in a sphere of 15 atoms' volume. So small a cell can't hold a shallow, hydrogen-like state. A state with no unpaired electron is spin-restricted. Each method has its own state of each charge, which is the lowest that it found, except that one with a spread carrier has to be 0.7 eV lower to count. Charges that weren't tried can be lower, as the film itself can trap further carriers. A bond is any contact within 0.45 Å of the covalent radii's sum that no third atom bridges at over 80°. An atom's spin or share is that in its Voronoi cell.", "charges_tried": ["+2", "+1", "0"], "site": "5 of 6", "the_host_cells_atoms_by_number_of_bonds_in_r2scan": {"O": {"2": 34, "3": 36, "4": 2}, "Si": {"4": 16, "5": 2}, "Zr": {"5": 5, "6": 8, "7": 3, "8": 2}}, "structure_before_relaxing_made_from_the_r2scan_host": {"lattice_angstrom": [[11.803, -0.205, 0.02], [-0.202, 11.29, 0.054], [0.018, 0.055, 11.088]], "positions_angstrom": {"O1": [4.84, 5.66, 4.87], "O2": [3.04, 10.7, 7.77], "O3": [6.92, 8.67, 2.44], "O4": [7.75, 3.06, 1.81], "O5": [8.9, 2.7, 4.24], "O6": [6.62, 10.91, 5.34], "O7": [11.42, 4.5, 10.16], "O8": [1.6, 6.0, 0.35], "O9": [10.36, 0.57, 4.8], "O10": [9.71, 6.46, 0.41], "O11": [6.8, 9.79, 11.01], "O12": [1.65, 3.48, 7.23], "O13": [2.8, 0.0, 2.19], "O14": [5.56, 0.78, 7.35], "O15": [2.53, 6.04, 6.78], "O16": [4.6, 2.65, 2.06], "O17": [0.1, 8.46, 0.09], "O18": [9.66, 9.51, 0.78], "O19": [3.45, 1.85, 8.62], "O20": [-0.08, 5.3, 6.83], "O21": [6.94, 4.26, 6.98], "O22": [9.38, 7.53, 2.69], "O23": [0.31, 4.27, 1.89], "O24": [11.56, 6.36, 2.24], "O25": [3.39, 4.48, 8.83], "O26": [10.3, 9.24, 7.21], "O27": [2.0, 6.81, 2.85], "O28": [7.68, 6.57, 7.93], "O29": [9.44, 4.84, 2.73], "O30": [5.14, 10.77, 2.9], "O31": [6.4, 9.01, 8.49], "O32": [1.45, 2.07, 1.13], "O33": [4.17, 3.37, 6.58], "O34": [1.29, 8.64, 7.42], "O35": [7.67, 7.07, 4.68], "O36": [1.55, 6.72, 8.95], "O37": [10.91, 10.2, 9.64], "O38": [3.96, 11.21, 5.28], "O39": [0.97, 7.35, 5.25], "O40": [2.26, 9.11, 3.93], "O41": [5.67, 1.91, 4.82], "O42": [4.54, 7.78, 3.48], "O43": [0.74, 11.01, 5.52], "O44": [7.66, 1.37, 10.82], "O45": [4.85, 11.05, 9.63], "O46": [0.52, 0.98, 3.12], "O47": [11.47, 2.11, 9.38], "O48": [3.8, 9.2, 0.56], "O49": [2.64, 4.49, 2.29], "O50": [7.05, 4.51, 3.92], "O51": [8.62, 11.03, 8.54], "O52": [10.36, 7.45, 4.99], "O53": [7.32, 6.33, 1.58], "O54": [0.27, 10.95, 0.82], "O55": [6.78, 4.69, 9.61], "O56": [3.39, 8.17, 6.28], "O57": [9.96, 2.01, 0.9], "O58": [9.12, 4.36, 8.5], "O59": [11.32, 9.68, 3.53], "O60": [10.05, 2.44, 6.69], "O61": [8.86, 8.61, 9.33], "O62": [8.16, 0.5, 2.21], "O63": [6.96, 7.34, 10.33], "O64": [5.2, 5.21, 2.16], "O65": [3.73, 7.69, 8.8], "O66": [4.67, 6.9, 11.0], "O67": [8.72, 9.48, 4.32], "O68": [11.48, 2.94, 4.62], "O69": [10.67, 6.86, 8.58], "O70": [4.23, 4.42, 11.19], "O71": [2.75, 2.14, 4.15], "O72": [1.81, 4.79, 4.79], "Si73": [9.73, 9.84, 8.59], "Si74": [7.65, 4.94, 8.26], "Si75": [3.2, 3.25, 7.83], "Si76": [4.25, 0.46, 8.34], "Si77": [2.5, 7.51, 7.68], "Si78": [9.95, 6.15, 1.97], "Si79": [5.6, 0.52, 5.74], "Si80": [1.34, 0.57, 1.73], "Si81": [8.29, 3.77, 3.19], "Si82": [4.1, 4.13, 1.69], "Si83": [11.12, 9.65, 0.08], "Si84": [11.67, -0.24, 4.31], "Si85": [10.16, 2.16, 5.12], "Si86": [7.5, 7.87, 8.85], "Si87": [8.97, 7.92, 4.28], "Si88": [8.39, 1.69, 1.14], "Si89": [1.3, 5.62, 1.9], "Si90": [1.41, 4.88, 6.36], "Zr91": [2.38, 10.02, 6.02], "Zr92": [6.99, 11.2, 9.65], "Zr93": [3.08, 6.81, 4.72], "Zr94": [0.36, 8.09, 3.58], "Zr95": [11.3, 7.53, 6.87], "Zr96": [6.24, 6.6, 3.38], "Zr97": [5.0, 8.76, 10.14], "Zr98": [8.11, 8.26, 0.83], "Zr99": [10.86, 3.55, 8.13], "Zr100": [7.22, 10.44, 3.47], "Zr101": [1.23, 3.14, 3.44], "Zr102": [3.76, 9.4, 2.48], "Zr103": [5.73, 3.96, 5.52], "Zr104": [11.62, 2.78, 11.2], "Zr105": [4.21, 1.22, 3.32], "Zr106": [3.13, 5.95, 10.06], "Zr107": [11.59, 6.54, 10.23], "Zr108": [6.14, 5.48, 0.19]}}, "gap_in_hse06_ev": 5.63, "gap_in_r2scan_ev": 4.43, "levels": [{"charges": "+2/+1", "above_valence_edge_in_hse06_ev": 1.21, "below_conduction_edge_in_hse06_ev": 4.42, "above_valence_edge_in_r2scan_ev": 0.25}, {"charges": "+1/0", "above_valence_edge_in_hse06_ev": 1.01, "below_conduction_edge_in_hse06_ev": 4.62, "above_valence_edge_in_r2scan_ev": 0.23}, {"charges": "+2/0", "above_valence_edge_in_hse06_ev": 1.11, "below_conduction_edge_in_hse06_ev": 4.52, "above_valence_edge_in_r2scan_ev": 0.24}], "vertical_levels": [{"from_charge": "+1", "to_charge": "0", "above_valence_edge_in_hse06_ev": 3.08, "below_conduction_edge_in_hse06_ev": 2.55}], "u_by_charge_in_hse06_ev": {"+1": -0.19}, "states_in_hse06": [{"charge": "+2", "unpaired_electrons": 0, "carriers": "bound", "lowest_of_the_charges_tried_at_fermi_levels": "below 1.11 eV", "correction_included_in_hse06_ev": 0.66, "new_bonds_between_anions": ["O7–O47 at 1.48 Å"], "trapped_pairs": [{"what": "two holes, in a new bond", "mainly_on": [{"atom": "O7", "bonds": "O at 1.48, Zr at 2.13, Zr at 2.29, Zr at 2.40 Å"}, {"atom": "O47", "bonds": "O at 1.48, Zr at 2.10, Zr at 2.17 Å"}]}], "unpaired_electrons_tried_in_either_method": [0], "starts": {"HSE06": 2, "r²SCAN": 17}, "largest_force_ev_per_angstrom": 0.016, "relaxed_positions_of_atoms_that_moved_over_0.15_angstrom": {"O7": [11.14, 4.22, 10.05], "O8": [1.46, 5.82, 0.31], "O10": [9.94, 6.11, 0.38], "O17": [0.02, 8.46, -0.13], "O21": [6.79, 4.34, 6.96], "O25": [3.51, 4.55, 8.76], "O28": [7.52, 6.69, 7.88], "O32": [1.43, 1.92, 0.93], "O37": [10.82, 10.37, 9.66], "O47": [11.93, 3.09, 9.51], "O54": [0.29, 10.79, 0.87], "O57": [9.98, 1.83, 0.85], "O58": [9.05, 4.54, 8.2], "Si74": [7.53, 5.07, 8.18], "Zr98": [7.98, 8.34, 0.87], "Zr99": [10.72, 3.76, 7.84], "Zr101": [1.32, 3.16, 3.64], "Zr104": [11.62, 2.8, 11.57]}}, {"charge": "+1", "unpaired_electrons": 1, "carriers": "bound", "correction_included_in_hse06_ev": 0.16, "atoms_with_most_spin": [{"atom": "O47", "spin": 0.78, "bonds": "Zr at 2.09, Zr at 2.11 Å"}, {"atom": "O7", "spin": 0.22, "bonds": "Zr at 2.04, Zr at 2.16, Zr at 2.25 Å"}], "other_minima": [{"uncorrected_energy_over_this_in_hse06_ev": 0.22, "unpaired_electrons": 1}, {"uncorrected_energy_over_this_in_hse06_ev": 0.49, "unpaired_electrons": 1}, {"uncorrected_energy_over_this_in_hse06_ev": 0.6, "unpaired_electrons": 1}, {"uncorrected_energy_over_this_in_hse06_ev": 0.71, "unpaired_electrons": 1}], "unpaired_electrons_tried_in_either_method": [1], "starts": {"HSE06": 6, "r²SCAN": 7}, "largest_force_ev_per_angstrom": 0.026, "relaxed_positions_of_atoms_that_moved_over_0.15_angstrom": {"O7": [11.51, 4.33, 10.02], "O10": [9.82, 6.26, 0.4], "O17": [0.04, 8.4, -0.09], "O32": [1.42, 1.95, 0.98], "O54": [0.3, 10.79, 0.86], "Zr99": [10.79, 3.68, 7.99], "Zr104": [11.62, 2.8, 11.36]}}, {"charge": "0", "unpaired_electrons": 0, "lowest_of_the_charges_tried_at_fermi_levels": "above 1.11 eV", "unpaired_electrons_tried_in_either_method": [0], "starts": {"HSE06": 2, "r²SCAN": 3}, "largest_force_ev_per_angstrom": 0.015}]}